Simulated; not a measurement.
{"formula": "PdAsTe", "space_group": "P2_13", "property": "plasma frequency and Fermi velocity", "method": {"name": "r²SCAN", "program": "The DFT code and BoltzTraP2 26.3.1", "known_error": "In our tests on 28 metals, its plasma frequencies missed the measured ones by 13% in the median and were mostly too high, most of all in the magnets Fe and FeSn, at 1.7 and 2.6 times the measured."}, "notes": ["BoltzTraP2 interpolated the bands from 121 irreducible k-points. The sums over the Fermi surface are at 300 K, without spin–orbit coupling. The plasma frequency is Drude's, unscreened. All electrons are taken to have one mean free path λ, which isn't calculated. Correlations that make electrons heavier are left out."], "structure": {"cell": {"a": 6.369}, "sites": [["Pd", "4a", 0.2644, 0.2644, 0.2644], ["As", "4a", 0.8695, 0.8695, 0.8695], ["Te", "4a", 0.6285, 0.6285, 0.6285]], "relaxed_in": "r²SCAN", "starting_structure": "a calculated one, made by putting other elements into a structure from the Materials Project or the Crystallography Open Database and relaxing it with the learned potential PET-OMat"}, "values": {"plasma_frequency_eV": 4.15, "rms_fermi_velocity_1e5_m_per_s": 5.46, "resistivity_times_mean_free_path_1e-16_ohm_m2": 16.5}, "ground_state": {"method": "r²SCAN", "program": "dft", "energy_above_hull_meV_per_atom": 33, "magnetic_order": "none"}, "notes_on_the_results": {"notes": ["On their own k-mesh, these sums have 0.48 states per eV and atom at the Fermi level."]}, "run_times": {"this_property": ["r²SCAN single point with band energies (12 atoms, 250 k-points, bands at 22 k-points): 37 s on 4 vCPUs (Intel Xeon).", "r²SCAN single point with band energies, 4 runs (12 atoms, 250 k-points): from 15 s (bands at 60 k-points) to 53 s (bands at 320 k-points) on 16 vCPUs, summing to 2.2 min.", "BoltzTraP2, band interpolation and Boltzmann transport, 3 runs (12 atoms, 4 bands): from 4 s (22 irreducible k-points) to 7 s (60 irreducible k-points) on 4 vCPUs (AMD EPYC), summing to 15 s.", "Together these used 39 vCPU-minutes."]}}